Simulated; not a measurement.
{"formula": "Na3Bi2USe6", "space_group": "C2/m", "property": "Bader charges", "method": {"name": "r²SCAN+rVV10, with Bader's analysis of the density", "program": "our DFT code", "known_error": "In our tests on over 100 crystals, our DFT code's and VASP's mean charges of an element differed by 0.01 e in the median, and by about 0.3 e at most, in perchlorates, where our DFT code's match a calculation with all the electrons."}, "notes": ["A Bader charge is not an oxidation state: in a salt it's usually smaller, and in an alloy it also counts how the atoms share the space.", "Our own script averages the atoms' charges, and gives any maximum of the density on a bond between two like atoms of a non-metal or metalloid to those atoms.", "The values leave out spin–orbit coupling.", "The remaining notes are on the crystal's structure and ground state.", "A partly filled 5f shell has several states in r²SCAN, and a calculation can end in one that is up to 0.1 eV per atom above the lowest, with another gap and another ranking of the magnetic orders.", "The ground state's moments on uranium are the spins alone, without the orbital moments that spin–orbit coupling brings. The real moments on uranium, and their order, may be quite different, or they may vanish.", "r²SCAN puts the filled 5f levels of uranium too high and the empty ones too low, so the real gap may be much wider than r²SCAN's.", "With spin–orbit coupling a gap in r²SCAN+rVV10 is usually too narrow, so it needn't be nearer the real one than the gap without.", "r²SCAN+rVV10 can choose the wrong magnetic order, or give one to a crystal that really has none."], "values": {"mean_charges_e": {"Na": 0.86, "Bi": 1.17, "U": 1.84, "Se": -1.13}, "mean_basin_volumes_Å3": {"Na": 9.7, "Bi": 23.5, "U": 22.6, "Se": 36.8}}, "structure": {"cell": {"a": 7.306, "b": 12.655, "c": 7.322, "beta": 109.39}, "sites": [["Na", "2a", 0, 0, 0], ["Na", "4g", 0, 0.3296, 0], ["Bi", "4h", 0, 0.1663, 0.5], ["U", "2d", 0, 0.5, 0.5], ["Se", "4i", 0.2471, 0, 0.7425], ["Se", "8j", 0.2469, 0.3331, 0.7407]], "relaxed_in": "r²SCAN+rVV10", "starting_structure": "a calculated one from the Alexandria database"}, "ground_state": {"method": "r²SCAN+rVV10", "program": "our DFT code", "energy_above_hull_meV_per_atom": 17, "magnetic_order": "antiferromagnetic", "kind_of_order_is_decided_in_this_method": false}, "run_times": {"this_property": ["Our DFT code, r²SCAN+rVV10 single point with Bader charges (24 atoms, 60 k-points, spin-polarised): 2.7 min on 16 vCPUs (Intel Xeon)."]}}